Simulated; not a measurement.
{"formula": "CuC4N10H10Br2", "space_group": "P-1", "property": "relaxed structure and formation energy", "method": {"name": "r²SCAN+rVV10", "program": "dft", "known_error": "On molecular and organic crystals with hydrogen in our tests, none with a Hubbard U, it put 14 formation energies 0.1 eV per atom below their measured enthalpies, and made volumes 5% too small, on average. Its competing phases and elements may have used any of our builds. Put on one zero, their energies agreed within 0.13 meV per atom in nine of ten, but about one magnetic run in fifty ended in another state."}, "notes": ["The hull is built from a list of measured and predicted phases of these elements, in the same method. Most of those were relaxed by a learned potential and then loosely by DFT, which in a few left the potential's cell as it was.", "In our tests the cohesive energies of 22 transition metals missed by 0.4 eV per atom on average, and a compound carries its elements' errors in proportion.", "The formation energy leaves out zero-point energy, which matters with so much hydrogen, and in our tests those of compounds rich in N–H bonds lay 0.06 to 0.19 eV per atom below their measured enthalpies.", "The cohesive energy is relative to free atoms, and not to free molecules.", "An organic compound can lie far above the hull and still keep, since its bonds change only over high barriers.", "A label such as C1 counts that element's sites, in the structure's order.", "The formation energy is relative to fcc Cu, graphite, N₂ molecules, H₂ molecules and solid Br₂.", "Our list of phases has no other structure of this formula, so none was compared.", "r²SCAN binds monovalent Cu in halides too weakly against divalent Cu and the metal, by 0.3 to 0.5 eV for each Cu atom in our tests against measurement. So it makes the real CuCl, CuBr and CuI unstable, and halides with less Cu too stable.", "Without a U, the gap in r²SCAN+rVV10 of a compound with moments on an open d shell can be several times too narrow.", "r²SCAN+rVV10 can choose the wrong magnetic order, or give one to a crystal that really has none."], "caution": "Some of these results are doubtful; see the notes after them.", "structure": {"cell": {"a": 5.136, "b": 6.376, "c": 9.022, "alpha": 99.41, "beta": 102.87, "gamma": 90.81}, "sites": [["Cu", "1a", 0, 0, 0], ["C", "2i", 0.3174, 0.7432, 0.53], ["C", "2i", 0.4702, 0.7917, 0.1806], ["N", "2i", 0.1582, 0.8883, 0.299], ["N", "2i", 0.2355, 0.8898, 0.1686], ["N", "2i", 0.3438, 0.7942, 0.3831], ["N", "2i", 0.3868, 0.2327, 0.9308], ["N", "2i", 0.4562, 0.2695, 0.6823], ["H", "2i", 0.2378, 0.5793, 0.5122], ["H", "2i", 0.18, 0.8513, 0.5742], ["H", "2i", 0.2525, 0.3484, 0.918], ["H", "2i", 0.5144, 0.7587, 0.6081], ["H", "2i", 0.4928, 0.7444, 0.9611], ["Br", "2i", 0.0124, 0.6622, 0.8225]], "relaxed_in": "r²SCAN+rVV10", "before_relaxation": {"source": "a measured one from the Crystallography Open Database", "space_group": "P-1", "cell": {"a": 5.222, "b": 6.508, "c": 9.117, "alpha": 99.01, "beta": 102.45, "gamma": 90.3}, "sites": [["Cu", "1a", 0, 0, 0], ["C", "2i", 0.31, 0.7431, 0.5271], ["C", "2i", 0.45, 0.785, 0.1798], ["N", "2i", 0.1449, 0.8874, 0.2981], ["N", "2i", 0.2253, 0.8835, 0.1724], ["N", "2i", 0.3329, 0.7939, 0.3786], ["N", "2i", 0.3877, 0.2256, 0.9193], ["N", "2i", 0.4701, 0.2743, 0.6853], ["H", "2i", 0.1581, 0.6518, 0.5135], ["H", "2i", 0.291, 0.8686, 0.5941], ["H", "2i", 0.307, 0.3448, 0.9046], ["H", "2i", 0.4639, 0.6752, 0.5703], ["H", "2i", 0.4972, 0.7418, 0.9907], ["Br", "2i", 0.0113, 0.6741, 0.8272]]}}, "values": {"formation_energy_eV_per_atom": -0.068, "energy_above_hull_meV_per_atom": 252, "cohesive_energy_eV_per_atom": 4.11, "band_gap_eV": 1.34, "gap_is_direct": false, "least_direct_gap_eV": 1.47, "density_g_per_cm3": 2.47, "volume_Å3_per_atom": 10.51, "magnetic_order": "ferromagnetic", "kind_of_order_is_decided_in_this_method": false, "net_moment_μB_per_formula_unit": 1.0, "dimensions_of_bonding": 0, "is_polar": false, "nearest_neighbours_Å": {"N–H": 1.02, "C–H": 1.09, "N–N": 1.3, "C–N": 1.33, "Cu–N": 1.96, "Cu–Br": 2.48}, "neighbours": {"Cu": "4 N (2 at 1.96 and 2 at 2.70 Å, the nearest two 180° apart) and 2 Br at 2.48 Å [CuN₂Br₂ square; 2 more N at 2.85 Å]", "C1": "3 H at 1.09 Å and 1 N at 1.45 Å", "C2": "3 N (1 at 1.33 and 2 at 1.36 Å)", "N1": "2 N at 1.30 and 1.32 Å (105° apart)", "N2": "1 N at 1.32 Å, 1 C at 1.36 Å (N–N–C 107°) and 1 Cu at 1.96 Å", "N3": "2 N at 1.30 and 1.33 Å and 1 C at 1.45 Å", "N4": "2 H at 1.02 Å (112° apart), 1 C at 1.36 Å and 1 Cu at 2.70 Å (C–N–Cu 135°)", "N5": "1 N at 1.33 Å and 1 C at 1.33 Å (N–N–C 102°)", "H1, H2 and H4": "1 C at 1.09 Å", "H3 and H5": "1 N at 1.02 Å, facing 1 Br at 2.51 to 2.53 Å (N–H···Br 141 to 160°)", "Br": "1 Cu at 2.48 Å"}, "lowest_mixture_of_other_formulas": [{"formula": "NH4Br", "space_group": "P-43m", "share_of_atoms": 0.444, "formation_energy_eV_per_atom": -0.6, "structure_is_from": "the Materials Project"}, {"formula": "N2", "space_group": "P4_2/mnm", "share_of_atoms": 0.222, "formation_energy_eV_per_atom": -0.047, "structure_is_from": "the Materials Project"}, {"formula": "C3H6N6", "space_group": "P2_1/c", "share_of_atoms": 0.185, "formation_energy_eV_per_atom": -0.23}, {"formula": "C", "share_of_atoms": 0.111}, {"formula": "Cu", "share_of_atoms": 0.037}], "energy_above_that_mixture_meV_per_atom": 252}, "measured": ["Measured at 295 K: a = 5.222 Å, b = 6.508 Å, c = 9.117 Å, α = 99.01°, β = 102.45° and γ = 90.30° (Ivashkevich et al., Acta Crystallographica C, 2010; COD 2017624). The relaxed volume is 5.0% smaller. In the measured cell, the relaxed fractional coordinates put every atom but H within 0.12 Å of its measured place, and every H within 0.64 Å. A measured place of H is often rough, above all where it was found with X-rays, which hardly see H and put it too near the atom that it is bonded to.", "Measured: volume 11.06 Å³/atom (295 K, diffraction)."], "notes_on_the_results": {"notes": ["DFT reaches this structure both by itself and after a learned potential has taken the relaxation's first steps. No distortion of lower symmetry was looked for, except any that an order of spins or orbitals brings, so the crystal may be unstable against one.", "Another state ties with parallel spins, which are shown by convention.", "The lowest orders that were compared lie within 1 meV per magnetic atom of each other, so in this method the crystal would order only below about 10 K, if at all, unless other pairs of spins couple more strongly.", "The strongest bonds, judged by their lengths, form separate CuC₄N₁₀H₁₀Br₂ groups, and the shortest contact between those is H–Br at 2.53 Å. Between atoms other than H it is Cu–N at 2.70 Å.", "The magnetic order is undecided, since the lowest states are too close to rank with confidence.", "The gap depends on the order: in r²SCAN+rVV10 and on the same k-points, another state, with opposed spins and no net moment, has a gap that is 0.08 eV wider.", "The band gap runs from the top of the valence bands at the zone-boundary point k = (0, 0, 0.5) in the majority spin to the bottom of the conduction bands at the zone-boundary point k = (0, 0.5, 0) in the other. The least direct gap within one spin lies at the zone-boundary point k = (0.5, 0, 0). Here k is in the reciprocal axes of the conventional cell."]}, "run_times": {"relaxation_and_ground_state": ["The learned potential PET-MAD, first guess at the structure, which DFT may not use (27 atoms): 16 s on 4 vCPUs (AMD EPYC).", "r²SCAN+rVV10 single point, 9 runs: from 7 s (27 atoms, 24 k-points, spin-polarised, light settings) to 31 s (27 atoms, 36 k-points, spin-polarised) on 4 vCPUs, summing to 2.5 min.", "r²SCAN+rVV10 single point, 6 runs (spin-polarised, light settings): from 5 s (27 atoms, 24 k-points) to 13 s (54 atoms, 12 k-points) on 16 vCPUs (AMD EPYC), summing to 47 s.", "r²SCAN+rVV10 single point (54 atoms, 16 k-points, spin-polarised, light settings): 3 s on one H100 GPU.", "r²SCAN+rVV10 relaxation, 5 runs (spin-polarised): from 25 s (27 atoms, 24 k-points, 13 steps) to 40 s (54 atoms, 81 k-points, 2 steps) on 16 vCPUs, summing to 2.6 min.", "r²SCAN+rVV10 relaxation (27 atoms, 36 k-points, spin-polarised, 2 steps): 4 s on one H100 GPU.", "r²SCAN+rVV10 single point with band energies (27 atoms, 162 k-points, bands at 104 k-points, spin-polarised): 4 s on one H100 GPU.", "r²SCAN+rVV10 single point with band energies (27 atoms, 162 k-points, bands at 44 k-points, spin-polarised): 23 s on 16 vCPUs (AMD EPYC).", "Together these used 71 vCPU-minutes and 11 s of an H100."]}}